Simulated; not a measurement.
{"formula": "NiTi3Sb2(PO4)6", "space_group": "R3", "property": "effective masses", "method": {"name": "r²SCAN+U without spin–orbit coupling or phonons, as the bare bands' conductivity masses, averaged over each edge's carriers at 300 K", "program": "The DFT code and BoltzTraP2 26.3.1"}, "notes": ["A carrier's mass is the harmonic mean over directions.", "The distance to the next band is the least at one k-point, among the states within 0.1 eV of the edge.", "A density-of-states mass is that of one band with both spins which would hold as many carriers.", "The moments are held in their order, which a real crystal may have lost at 300 K. Another order, even of nearly the same energy, can halve or double a heavy mass.", "Values are capped at 50 mₑ. A heavier mass is only rough, and the interpolation's noise can make it far too light.", "These masses can depend strongly on the U, and with the same U two codes differed by a quarter in one of our tests. Real carriers in such a crystal may hop as small polarons, which are left out.", "Coordinates of k are in the reciprocal axes of the conventional cell.", "The remaining notes are on the crystal's structure and ground state.", "In our tests on oxides, the gap in r²SCAN with a U missed measured ones by 0.5 eV on average, and was about as often too wide as too narrow.", "r²SCAN+U can choose the wrong magnetic order, or give one to a crystal that really has none."], "caution": "Some of these results are doubtful; see the notes after them.", "structure": {"cell": {"a": 8.428, "c": 23.224}, "sites": [["Ni", "3a", 0, 0, 0.009], ["Ti", "3a", 0, 0, 0.1996], ["Ti", "3a", 0, 0, 0.5024], ["Ti", "3a", 0, 0, 0.6988], ["Sb", "3a", 0, 0, 0.3729], ["Sb", "3a", 0, 0, 0.8825], ["P", "9b", 0.0024, 0.2902, 0.0947], ["P", "9b", 0.0431, 0.6667, 0.2635], ["O", "9b", 0.0265, 0.8127, 0.5406], ["O", "9b", -0.0182, 0.8055, 0.2569], ["O", "9b", 0.0568, 0.2089, 0.746], ["O", "9b", 0.0859, 0.2358, 0.0466], ["O", "9b", 0.1307, 0.4513, 0.8195], ["O", "9b", 0.1683, 0.7097, 0.3152], ["O", "9b", 0.1439, 0.5068, 0.1009], ["O", "9b", 0.1971, 0.7304, 0.6071]], "relaxed_in": "r²SCAN+U (U = 2.4 eV on Ni and 1.4 eV on Ti)", "starting_structure": "a calculated one from the Alexandria database"}, "values": {"electron_mass_mₑ": "over 50", "electron_masses_by_direction_mₑ": {"in the ab plane": "over 50", "along c": 40}, "electron_density_of_states_mass_mₑ": 20, "effective_density_of_conduction_states_at_300_K_per_cm3": 2.3e+21, "conduction_bottom_at": "near k = (0.04, 0.25, 0.27)", "distance_to_the_next_conduction_band_of_its_spin_eV": 0.0, "distance_to_the_conduction_bottom_of_the_other_spin_eV": 0.04, "hole_mass_mₑ": "over 50", "hole_masses_by_direction_mₑ": {"in the ab plane": "over 50", "along c": "over 50"}, "hole_density_of_states_mass_mₑ": 13, "effective_density_of_valence_states_at_300_K_per_cm3": 1.1e+21, "valence_top_at": "zone-boundary point k = (0, 0, 1.5)", "distance_to_the_next_valence_band_of_its_spin_eV": 0.13, "distance_to_the_valence_top_of_the_other_spin_eV": 2.47}, "ground_state": {"method": "r²SCAN+U", "program": "dft", "energy_above_hull_meV_per_atom": 62, "magnetic_order": "ferromagnetic", "kind_of_order_is_decided_in_this_method": false}, "notes_on_the_results": {"notes": ["Electrons, whose edge lies at a point near k = (0.04, 0.25, 0.27): 70 mₑ in the ab plane and 39.6 along c, with a harmonic mean of 56. Their density-of-states mass, that of one band with both spins which would hold as many carriers as all their valleys do, is 20.2 mₑ. At the edge's own wavevector, the next band of its spin lies 0.04 eV higher. Among the states within 0.1 eV of the edge, that vertical distance falls to zero. The other spin's edge lies about 0.04 eV higher.", "Holes, whose edge lies at the zone-boundary point k = (0, 0, 1.5): 520 mₑ in the ab plane and 330 along c, with a harmonic mean of 440. Their density-of-states mass, that of one band with both spins which would hold as many carriers as all their valleys do, is 12.7 mₑ. At the edge's own wavevector, the next band of its spin lies 0.15 eV lower. Among the states within 0.1 eV of the edge, that vertical distance falls to about 0.13 eV. The other spin's edge lies about 2.47 eV lower.", "The gap of these bands, 0.92 eV, is well under HSE06's, 1.87, but HSE06 can overstate the gaps of such compounds, so either may be the nearer.", "The interpolation failed our checks on a uniform k-mesh of 125 points, so these masses are from one of 343, with any finer points near the band edges.", "A check of the slopes at some points suggests that the interpolation makes the electrons about 8% too heavy.", "The remaining notes are on the crystal's structure and ground state.", "The crystal's relaxation moved far from the starting structure.", "The magnetic order is undecided, since the lowest states are too close to rank with confidence."], "on_the_method": {"known_error": "We have no test on magnets or on bands as narrow as its electrons' and holes', whose masses depend strongly on the functional and the U, and whose real carriers often hop as small polarons."}}, "run_times": {"this_property": ["r²SCAN+U single point with band energies, 10 runs (36 atoms, 108 k-points, spin-polarised): from 39 s (bands at 1 k-point) to 7.9 min (bands at 320 k-points) on 16 vCPUs (AMD EPYC), summing to 33 min.", "BoltzTraP2, band interpolation and Boltzmann transport, 2 runs (36 atoms, 8 bands): 5 s (23 irreducible k-points) and 5 s (148 irreducible k-points) on 4 vCPUs (AMD EPYC).", "Together these used 8.9 vCPU-hours."]}}